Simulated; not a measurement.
{"formula": "CaMgGe2O6", "space_group": "C2/c", "property": "point defect", "of": {"defect": "Ge on Mg's site"}, "method": {"name": "HSE06 supercell at one k-point, with the atoms held where r²SCAN left them after a search in PBEsol, and corrected for its size", "program": "VASP 6.6.1, with our DFT code for the band gap and the permittivities, and pydefect 0.10.1 for the correction", "known_error": "This sort of defect wasn't checked systematically, but donors' levels deeper than 0.1 eV were 0.3 eV from measured ones on average, and anion vacancies' 0.5 eV."}, "notes": ["Charges from +2 to 0 were calculated, in a supercell of 80 atoms whose images lie 10.1 Å apart. There, at one mean-value k-point, away from Γ, VASP relaxed nine defect structures with PBEsol, and then, with r²SCAN, the best at each charge that the defect held. A relaxation stops, often at its first step in the second functional, once it is predicted to gain under 4 meV more in the first or 8 meV in the second, and that gain is counted. One that runs out of steps may have up to 50 meV left. The size correction (after Kumagai and Oba) uses a static permittivity of 8.4 to 9.5 by axis.", "Only the nearest neighbours are listed, so longer bonds may be left out.", "The remaining notes are on the crystal's structure and ground state.", "The gap in r²SCAN is typically 20 to 30% too narrow, by our tests."], "caution": "Some of these results are doubtful; see the notes after them.", "structure": {"cell": {"a": 10.124, "b": 8.95, "c": 5.432, "beta": 105.28}, "sites": [["Ca", "4e", 0, 0.1949, 0.25], ["Mg", "4e", 0, 0.5886, 0.25], ["Ge", "8f", 0.2156, 0.0991, 0.7727], ["O", "8f", 0.1081, 0.4089, 0.1333], ["O", "8f", 0.1355, 0.2633, 0.6591], ["O", "8f", 0.1411, 0.0286, 0.0144]], "relaxed_in": "r²SCAN", "starting_structure": "a calculated one from the Materials Cloud three-dimensional crystals database, as copied in the data set Massive Atomic Diversity"}, "values": {"host_band_gap_eV": 5.17, "stable_charges": [2, 0], "further_charges_may_be_stable": true, "transition_levels": [{"charges": "+2/0", "above_valence_band_eV": 3.75, "below_conduction_band_eV": 1.42}]}, "ground_state": {"method": "r²SCAN", "program": "our DFT code", "energy_above_hull_meV_per_atom": 0, "magnetic_order": "none"}, "notes_on_the_results": {"notes": ["VASP then ran HSE06 on three of the defect's structures and on the perfect cell, with the atoms held. Those are the states that were stable in r²SCAN or might become so, and the hybrid hasn't tested any other charge. The valence-band top is the perfect cell's highest level, moved by r²SCAN's step from its k-point to the true top, and the gap of 5.2 eV is HSE06's by our DFT code.", "As the Fermi level rises through the gap, the defect's charge goes from +2 to 0. (+2/0) lies 3.75 eV above the valence-band top and 1.42 eV below the conduction-band bottom. It takes more than one electron at once (negative U), and there the charge +1 lies 0.33 eV higher. No negative state was found to be stable in the gap.", "Counting from the valence-band top, the study from r²SCAN's energies, in the same gap, has (+2/0) at 3.76 eV.", "At a charge of +2, it has 6 O at 1.89 to 1.96 Å, where Mg had 6 O at 2.06 to 2.13 Å. At a charge of 0, it has 6 O at 2.10 to 2.38 Å, where Mg had 6 O at 2.06 to 2.13 Å.", "No run was made at a negative charge, since the search stops where PBEsol shows no level of the defect's own for more electrons, so such a state isn't ruled out.", "HSE06 often makes so wide a gap too narrow, by a few tenths of an eV or, in the widest, by over 2 eV, so levels may lie further from one edge or both than is given, and one just inside the true gap may be missed."]}, "run_times": {"this_property": ["Our DFT code, r²SCAN single point (20 atoms, 48 k-points): 13 s on 4 vCPUs (AMD EPYC).", "Our DFT code, HSE06 single point with band energies (20 atoms, 30 k-points, bands at 1 k-point): 58 s on 16 vCPUs (AMD EPYC).", "Our DFT code, r²SCAN single point with band energies (20 atoms, 90 k-points, bands at 4 k-points): 18 s on 4 vCPUs (AMD EPYC).", "Our DFT code, r²SCAN DFPT Γ-point phonons, permittivity and Born charges with their ground state (20 atoms, 48 k-points, further k-points of its own for the field's response): 53 s on 16 vCPUs (Intel Xeon).", "pydefect, finite-size charge corrections, 8 runs: 2 s each on 4 vCPUs (AMD EPYC), summing to 16 s.", "Its runs, timed or not, include those on the perfect crystal, and the semilocal search for the defect's structures."]}}